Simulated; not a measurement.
{"step": "Ti(CH3CH(CH3)O)3N* + H* → Ti(CH3CH(CH3)O)2N* + CH3CH(CH3)OH*", "face": "TiN(100)", "about": "Part of a network of reactions for the thermal atomic layer deposition of TiN on itself. The slab was cut from the crystal at rev-vdW-DF2's lattice (a = 4.230 Å), and is 6.4 Å thick, with its lowest 50% of atoms held and N and Ti outermost. In rev-vdW-DF2 it had the lowest surface energy of 6 endings with the film's own formula, of 6 low-index faces that aren't polar, each in its smallest cell. In rev-vdW-DF2's tests of this slab with Cl, CO and an adatom, a finer k-mesh than the energies' moved an energy of adsorption by up to 0.03 eV (1.4%), a wider cell (where the site was the same) by 0.010 eV (0.5%), and more held layers by 0.12 eV (6.2%), where the percentages are of those energies' mean size. Its low work function can bring the program's warning of density in the vacuum, but 7.5 Å more vacuum moved the energies of NH₃, NH₂ and Br by under 0.001 eV (0.1% of their binding). Vibrations are taken on a rigid slab, so by the reduced mass the stretch of a bond to one of its N, other than H's, can be a quarter or more too low.", "method": "Plane-wave PAW DFT in our DFT code. rev-vdW-DF2 made the structures and vibrations, from starts that learned potentials proposed, and r²SCAN+rVV10, optB88-vdW and RPBE are single points on those structures. optB88-vdW is close kin to rev-vdW-DF2, so their agreement shows little, and RPBE has no dispersion, so it binds large fragments too weakly. A star marks what is adsorbed. Each fragment is alone in its cell on a clean face, where a film that grows is crowded and rough. Energies are electronic, with no zero-point energy unless they say so. The slab is Ti60N60, with its lowest 60 atoms held, in a cell of 1.34 nm² by 25 Å, with a dipole correction. Its k-mesh is 2×2 shifted for structures and 2×2 shifted for energies, which are extrapolated from a Gaussian smearing of 0.2 eV. Each energy had a search for lower electronic states. rev-vdW-DF2's also tested for a magnet, and the other methods have spin only where it found one. Wavenumbers are with the slab held still, so by the reduced mass the stretch of a bond to one of its atoms is too low, by up to about half where that atom is much the lighter. Reactants and products are each at their lowest found, and apart, from runs that aren't among those timed here. Atoms count as bonded within 1.22 times the sum of their covalent radii plus 0.1 Å, and hollows of different stacking aren't told apart.", "search": "The learned potential PET-MAD began 36 scans and 80 guesses with the bonds half made, and refined the lowest, which it also tried at 24 other places. Another learned potential climbed from 32 copies of the lowest tops. DFT tried 3 of the lowest paths, and a lower one may exist. Moves between sites and conformers are taken to be faster than the step. One calculator jumped between all these structures, which is the likely cause of any warning on its trajectory's energy.", "known_errors": ["Against 15 barriers of small molecules on Ru, Rh, Ir and NiAl, derived from measurements (three are those of functionals that match molecular beams, one of them RPBE), the mean absolute error was 0.41 eV (46% of the mean size) in rev-vdW-DF2, 0.50 (55%) in r²SCAN+rVV10, 0.35 (39%) in optB88-vdW and 0.16 (18%) in RPBE. On average rev-vdW-DF2 put the 7 from the gas 0.56 eV (77%) too low, the 5 splittings on the surface 0.29 eV (31%) too low and the 3 recombinations 0.28 eV (22%) too high. In rev-vdW-DF2, 29 differences between them of over 0.2 eV (0.87 on average) were 58% off, and 86% had the right sign. So rev-vdW-DF2 missed our pass mark (0.2 eV and 25%, with differences under 50% off and 85% right in sign). RPBE met it. Trends between faces are barely tested. No measured case had a halogen, a precursor or a large ligand, or was on Mo or a silicide.", "In all 26 whole reactions that were checked against tabulated enthalpies (of metal halides, carbonyls and RuO₄), all four methods put the way from the gaseous precursor to the film too far uphill, by a mean 1.6 to 1.9 eV a molecule (47% to 57% of the mean size). Their spread doesn't show this error, and how it's shared among the steps is unknown.", "A random 162 steps were searched again on PET-MAD alone, about three times as hard and from another seed. In rev-vdW-DF2 its top was over 0.1 eV lower (about 14% of a typical barrier) in 24, and that much higher in 11. Only 10 of the lower ones were converged saddles that lead to the products, and those were at most 0.5 eV lower.", "As a test of the program alone, VASP made r²SCAN+rVV10 single points on the same structures for 1099 steps of smaller fragments without spin. Its barriers differed from our DFT code's by a mean 0.004 eV (0.6% of their mean size), and by at most 0.03."], "outcome": "The top is a saddle that was converged on DFT's forces, with a negative curvature along its mode. DFT relaxations from its two sides gave the structures before and after it. Those could stop at 0.05 eV/Å, so either may be a shelf and no true minimum. It's the highest point of a path of several stages, not all of which DFT followed.", "top_above_the_reactants_eV": {"rev-vdW-DF2": 1.2, "r²SCAN+rVV10": 1.52, "optB88-vdW": 1.31, "RPBE": 0.97, "range": "0.55 eV, 44% of their mean size (0.32 eV without RPBE)"}, "reaction_energy_eV": {"rev-vdW-DF2": 0.89, "r²SCAN+rVV10": 1.22, "optB88-vdW": 1.09, "RPBE": 0.36, "range": "0.86 eV, 97% of their mean size (0.33 eV without RPBE)", "signs": "agree"}, "rates": {"about": "By transition-state theory, at kT/h over the highest in free energy of the top and the two sides, with no tunnelling, diffusion or count of equivalent paths. Where two fragments meet, a constant is per site, and is to be multiplied by both coverages. The adsorbate's atoms vibrate harmonically on a rigid slab, with imaginary modes and those under 50 cm⁻¹ raised to that, which understates the entropy of what is loosely bound.", "°C": [200, 300, 400], "forward": {"rev-vdW-DF2_zero_point_change_to_the_top_eV": 0.16, "rev-vdW-DF2_prefactor_over_the_top_at_300_°C_per_s": "6.9e+12", "log10_rate_constant_per_s": {"rev-vdW-DF2": [-1.7, 0.9, 2.6], "r²SCAN+rVV10": [-5.1, -2.0, 0.2], "optB88-vdW": [-2.9, -0.1, 1.8], "RPBE": [0.8, 2.9, 4.4], "range": [5.9, 4.9, 4.2], "range_without_RPBE": [3.4, 2.9, 2.4]}}, "backward": {"rev-vdW-DF2_zero_point_change_to_the_top_eV": -0.01, "rev-vdW-DF2_prefactor_over_the_top_at_300_°C_per_s": "4.7e+11", "log10_rate_constant_per_s": {"rev-vdW-DF2": [8.4, 9.0, 9.4], "r²SCAN+rVV10": [8.6, 9.1, 9.5], "optB88-vdW": [9.4, 9.8, 10.1], "RPBE": [5.3, 6.4, 7.2], "range": [4.1, 3.4, 2.9], "range_without_RPBE": [1.0, 0.8, 0.7]}}}, "in_rev-vdW-DF2": {"apart": {"Ti(CH3CH(CH3)O)3N*": "Ti to 1 N and 4 Ti; O to 1 Ti (×3); N to 1 Ti", "H*": "H to 1 Ti", "Ti(CH3CH(CH3)O)2N*": "Ti to 1 N and 4 Ti; O to 1 Ti (×2); N to 1 Ti", "CH3CH(CH3)OH*": "O to 1 Ti"}, "along_the_path": {"before": {"eV_against_the_top_on_the_structures_mesh": -0.56, "parting_Ti1–O34_Å": 2.29, "forming_O34–H36_Å": 1.01, "bonded": "Ti to 1 N and 4 Ti; O to 1 Ti (×3); N to 1 Ti"}, "top": {"eV_against_the_top_on_the_structures_mesh": 0.0, "parting_Ti1–O34_Å": 3.88, "forming_O34–H36_Å": 0.99, "bonded": "Ti to 1 N and 4 Ti; O to 1 Ti (×2); N to 1 Ti"}, "after": {"eV_against_the_top_on_the_structures_mesh": -0.23, "parting_Ti1–O34_Å": 4.76, "forming_O34–H36_Å": 0.98, "bonded": "Ti to 1 N and 4 Ti; O to 1 Ti (×3); N to 1 Ti"}}, "at_the_top": {"bonds_to_the_slab_Å": {"Ti1–N(s)": [1.96], "Ti1–Ti(s)": [2.76, 2.77, 3.0, 3.32], "O12–Ti(s)": [2.19], "O23–Ti(s)": [2.32], "N35–Ti(s)": [1.87]}, "own_bonds_Å": {"C2–C6": 1.52, "C6–C8": 1.52, "Ti1–O12": 1.92, "C6–O12": 1.43, "C13–C17": 1.53, "C17–C19": 1.53, "Ti1–O23": 2.03, "C17–O23": 1.44, "C24–C28": 1.53, "C28–C30": 1.52, "C28–O34": 1.45, "Ti1–N35": 1.79}, "bader_charge_e": -0.9, "bader_charges_e": {"Ti1": 1.81, "C2": 0.0, "C6": 0.52, "C8": 0.02, "O12": -1.16, "C13": 0.01, "C17": 0.51, "C19": 0.01, "O23": -1.19, "C24": 0.0, "C28": 0.49, "C30": 0.02, "O34": -1.13, "N35": -1.27}, "work_function_eV": {"clean": 3.18, "with_it": 2.81}, "d_band_centre_of_the_bonded_atoms_when_clean_eV": 0.79, "largest_move_of_a_slab_atom_Å": 0.46, "wavenumbers_cm-1": "59i 48 52 61 68 73 78 89 94 100 124 132 145 159 175 181 191 212 228 233 241 254 268 278 292 293 337 350 373 393 403 410 454 479 502 530 552 558 674 749 795 808 828 892 893 899 905 910 917 922 924 935 1078 1093 1097 1104 1112 1113 1148 1149 1151 1266 1273 1292 1310 1321 1325 1330 1335 1341 1347 1355 1358 1361 1417 1421 1426 1428 1432 1432 1436 1437 1443 1455 1457 1458 2793 2855 2911 2911 2914 2920 2931 2931 2932 2980 2985 2989 2994 2996 3000 3003 3005 3013 3022 3024 3025 3320", "structure_Å": "Ti1 0.00 0.00 1.96; C2 1.15 -2.24 4.14; H3 1.46 -3.11 4.74; H4 1.20 -1.35 4.79; H5 0.11 -2.38 3.82; C6 2.07 -2.07 2.94; H7 1.99 -3.00 2.32; C8 3.52 -1.86 3.35; H9 3.89 -2.73 3.90; H10 4.15 -1.72 2.46; H11 3.61 -0.97 3.99; O12 1.65 -0.97 2.13; C13 0.84 4.12 3.31; H14 1.28 4.57 2.40; H15 -0.24 4.35 3.33; H16 1.31 4.58 4.18; C17 1.09 2.61 3.30; H18 0.71 2.19 4.26; C19 2.58 2.30 3.21; H20 3.09 2.61 4.14; H21 2.76 1.23 3.04; H22 3.04 2.87 2.38; O23 0.35 1.98 2.24; C24 -4.05 1.45 3.19; H25 -4.63 1.18 4.09; H26 -3.45 0.58 2.89; H27 -4.77 1.69 2.39; C28 -3.15 2.65 3.49; H29 -3.78 3.53 3.71; C30 -2.23 2.37 4.66; H31 -1.58 3.23 4.88; H32 -2.82 2.15 5.56; H33 -1.61 1.49 4.46; O34 -2.40 3.02 2.30; N35 -1.36 -1.16 2.10; H36 -1.46 2.73 2.36; Ti(s) -2.20 1.31 -0.15; Ti(s) 0.81 2.09 -0.03; Ti(s) -1.48 -1.64 0.30; Ti(s) 1.62 -0.97 -0.06; N(s) -0.27 0.18 0.03"}}, "notes": ["Whatever has over nine atoms other than H is in a wider cell than the rest. Each energy is taken against its own cell's clean slab."], "run_times": ["a search for a fragment's poses with the learned potential PET-MAD (155 atoms): 1,256 s on 16 vCPUs (AMD EPYC).", "a search for a step's saddles with the learned potential PET-MAD (156 atoms): 8,462 s on 16 vCPUs (AMD EPYC).", "rev-vdW-DF2 search for a saddle and its ends in our DFT code, with the learned potential PET-MAD choosing the steps, 2 runs (156 atoms): 1,150 to 2,522 s each on 16 vCPUs (AMD EPYC, Intel Xeon).", "rev-vdW-DF2 relaxation of a slab in our DFT code (120 atoms): 53 s on 16 vCPUs (AMD EPYC).", "rev-vdW-DF2 single point on a slab in our DFT code, with a search for lower electronic states, 3 runs (120 to 156 atoms): 85 to 949 s each on 16 vCPUs (AMD EPYC, Intel Xeon).", "r²SCAN+rVV10 single point on a slab in our DFT code, with a search for lower electronic states, 2 runs (120 to 156 atoms): 210 to 297 s each on 16 vCPUs (AMD EPYC, Intel Xeon).", "optB88-vdW single point on a slab in our DFT code, with a search for lower electronic states, 2 runs (120 to 156 atoms): 63 to 111 s each on 16 vCPUs (AMD EPYC, Intel Xeon).", "RPBE single point on a slab in our DFT code, with a search for lower electronic states, 2 runs (120 to 156 atoms): 45 to 56 s each on 16 vCPUs (AMD EPYC, Intel Xeon).", "searches for saddles and their ends with a learned potential, and not DFT (156 atoms): 31 s on one shared H100.", "rev-vdW-DF2 force constants of an adsorbate by finite differences in our DFT code, 6 runs (156 atoms): 900 to 5,473 s each on 16 vCPUs (AMD EPYC, Intel Xeon)."]}